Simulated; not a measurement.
{"material": "Pm-3m Ba₃SnO(110) on Fm-3m Rh(110)", "family": "joints between two conductors", "design": {"substrate": "Rh", "film": "Ba3SnO", "fit": 1}, "method": "One abrupt interface between two stoichiometric slabs in vacuum, at 0 K, with the film strained to the substrate. Indices are on the axes of each space group's standard setting. Each crystal was relaxed beforehand in r²SCAN+rVV10 in VASP. The learned potential PET-MAD ranked its faces and endings, and with D3 chose the arrangement, and but for magnetic metals and some other magnets set the film's thinning and inner displacements and each slab's far face, which DFT holds as they are. r²SCAN+rVV10 in our DFT code (PAW, 480 eV, dipole correction) relaxed up to 6 Å on each side of the interface, and the same atoms of each slab alone, for up to three pairs of endings. The values are those of the pair with the highest work of separation less the cost of its two cuts, which is the potential's less what the bare slabs gain in DFT.", "check_against_measurements": {"summary": "The works were compared with published values for 30 pairs. The 6 pairs of solid elements, whose values rest on estimated surface energies, were 0.27 J/m² off (root mean square), but the 24 of a metal on a carbide, nitride or boride, mostly measured as liquid drops and then raised by 28% (the median by which the solid metals' calculated surface energies exceed their liquids' measured surface tensions), were 1.3 J/m² too high on average, and their differences hardly beat predicting none (1.15 against 1.26 J/m²). The work functions of 41 faces, nearly all of elements, were 0.31 eV off, and 0.11 eV too low on average. Works between other compounds, and the distance, are unchecked. About a fifth of the library was added after this comparison: most of its magnets, ordered alloys and semimetals, every crystal of over 24 atoms, and those with Pr, Nd or a noble gas.", "properties": {"work of separation": {"bar": "missed, with an error in a change of 1.18 J/m², against a bar of 0.45 and 1.44 for predicting no change", "least_change_taken_as_resolved": "1.45 J/m²"}, "contact potential": {"bar": "missed, with an error in a change of 0.41 eV, against a bar of 0.30 and 0.82 for predicting no change", "least_change_taken_as_resolved": "0.45 eV"}}}, "warnings": ["Nothing tests how far the two crystals would react in time, or whether this interface could be grown. Other faces, endings or oxygen contents can give very different values."], "caution": "Some of these results are doubtful; see the notes after them.", "substrate": {"formula": "Rh", "space_group": "Fm-3m", "lattice_lengths_A": [3.795, 3.795, 3.795], "face": "(110)", "cells_in_the_ending": 1, "outer_planes_before_relaxing": "Rh, Rh at 1.3 Å, Rh at 2.7 Å", "bare_work_function_eV": 4.54}, "film": {"formula": "Ba3SnO", "space_group": "Pm-3m", "lattice_lengths_A": [5.438, 5.438, 5.438], "face": "(110)", "cells_in_the_ending": 1, "outer_planes_before_relaxing": "Ba, BaSnO at 1.9 Å (the cut goes through a plane of Ba₂, and leaves it partly filled, with Ba)", "on_the_relaxed_bare_face": "each element's outermost atom lies at a depth of 0.0 Å for Ba, 1.5 Å for O and 1.7 Å for Sn", "note": "The lattice lengths are the unstrained crystal's, and the bare levels the strained film's.", "bare_work_function_eV": 1.8}, "fit": "1 cell of Ba₃SnO(110) on 4 of Rh(110), with [001] along [1-10], in 40.7 Å² and 51 atoms; the film is strained by −1.3% and −1.3% in the plane and +0.9% along its normal", "values": {"work_of_separation_J_per_m2": 1.86, "shortest_distance_across_A": 2.72, "contact_potential_eV": -2.74}, "standard_errors": {"contact_potential_eV": 0.06}, "definitions": {"work_of_separation_J_per_m2": "The energy to part the interface into two relaxed slabs, with the film still strained.", "shortest_distance_across_A": "The shortest distance between an atom of the substrate and one of the film.", "contact_potential_eV": "The film's work function less the substrate's, on the bare faces that join.", "standard_errors": "Rough allowances for tied endings, a field in a slab, charge in r²SCAN's bands or a semimetal's gap on the k-mesh. They aren't statistical, and leave out the method's own error."}, "search": ["the learned potential PET-MAD, with D3's dispersion, relaxed 32 placings, and has a work of separation of 1.77 J/m² for this one", "Ba₃SnO ends, before relaxing and in one cell of its face, in Ba, BaSnO at 1.9 Å (the cut goes through a plane of Ba₂, and leaves it partly filled, with Ba)"], "other_endings": [], "bonding": "shortest distance across 2.72 Å (Sn–Rh, the film's atom first); contacts within 1.17 times their covalent radii and 0.7 Å of both atoms' shortest: Sn–Rh 4.9 per nm² at 2.72 Å, Ba–Rh 17.2 per nm² at 2.80–3.28 Å", "structure": {"cell_A": [[5.366, 0.0, 0.0], [0.0, 7.589, 0.0], [0.0, 0.0, 36.0]], "symbols": "Rh Rh Rh Rh Rh Rh Rh Rh Rh Rh Rh Rh Rh Rh Rh Rh Rh Rh Rh Rh Rh Rh Rh Rh Rh Rh Rh Rh Rh Rh Rh Rh Rh Rh Rh Rh Ba Ba Sn O Ba Ba Ba Sn O Ba Ba Ba Sn O Ba", "substrate_atoms": 36, "positions_from_the_learned_potential_A": [[0.01, 7.59, 6.55], [1.34, 1.9, 7.75], [2.68, 0.0, 9.11], [1.34, 1.9, 10.48], [0.0, 0.0, 11.78], [1.34, 1.91, 13.12], [5.36, 7.58, 14.43], [1.34, 1.92, 15.83], [5.35, 0.05, 17.01], [0.01, 3.79, 6.55], [1.34, 5.69, 7.75], [2.68, 3.8, 9.11], [1.34, 5.69, 10.48], [0.0, 3.79, 11.78], [1.34, 5.68, 13.1], [0.0, 3.8, 14.5], [1.34, 5.66, 15.81], [0.0, 3.75, 17.18], [2.69, 7.59, 6.55], [4.03, 1.9, 7.75], [0.0, 0.0, 9.11], [4.03, 1.9, 10.48], [2.68, 0.0, 11.78], [4.03, 1.91, 13.11], [2.68, 7.58, 14.42], [4.03, 1.93, 15.8], [2.71, 0.04, 17.01], [2.69, 3.79, 6.55], [4.03, 5.69, 7.75], [0.0, 3.8, 9.11], [4.03, 5.69, 10.48], [2.68, 3.79, 11.78], [4.03, 5.68, 13.12], [2.68, 3.8, 14.5], [4.03, 5.67, 15.87], [2.68, 3.75, 17.18], [1.26, 5.87, 29.45], [3.95, 0.87, 28.17], [3.95, 4.58, 27.75], [1.26, 0.35, 28.01], [1.27, 2.69, 26.17], [1.27, 6.58, 25.81], [3.95, 4.49, 24.06], [3.95, 0.69, 24.06], [1.27, 4.49, 24.06], [1.24, 6.74, 22.39], [1.32, 2.79, 21.74], [3.99, 0.97, 19.61], [4.02, 4.29, 19.48], [1.26, 0.66, 20.52], [1.34, 6.14, 18.95]], "relaxed_positions_A": [[0.01, 7.59, 6.55], [1.34, 1.9, 7.75], [2.68, 0.0, 9.11], [1.34, 1.9, 10.48], [0.0, 0.0, 11.78], [1.34, 1.9, 13.13], [5.37, 7.58, 14.42], [1.34, 1.93, 15.82], [5.34, 0.04, 17.0], [0.01, 3.79, 6.55], [1.34, 5.69, 7.75], [2.68, 3.8, 9.11], [1.34, 5.69, 10.48], [0.0, 3.79, 11.78], [1.34, 5.69, 13.11], [-0.0, 3.8, 14.48], [1.34, 5.65, 15.81], [0.0, 3.76, 17.19], [2.69, 7.59, 6.55], [4.03, 1.9, 7.75], [0.0, 0.0, 9.11], [4.03, 1.9, 10.48], [2.68, 0.0, 11.78], [4.02, 1.9, 13.11], [2.68, 7.58, 14.42], [4.02, 1.92, 15.78], [2.71, 0.04, 17.0], [2.69, 3.79, 6.55], [4.03, 5.69, 7.75], [0.0, 3.8, 9.11], [4.03, 5.69, 10.48], [2.68, 3.79, 11.78], [4.02, 5.68, 13.13], [2.68, 3.8, 14.48], [4.02, 5.66, 15.85], [2.68, 3.76, 17.19], [1.27, 5.87, 29.49], [3.95, 0.87, 28.21], [3.96, 4.58, 27.79], [1.27, 0.35, 28.05], [1.27, 2.69, 26.21], [1.27, 6.58, 25.85], [3.95, 4.49, 24.1], [3.96, 0.69, 24.1], [1.27, 4.49, 24.1], [1.25, 6.74, 22.41], [1.32, 2.82, 21.72], [4.0, 0.98, 19.59], [4.02, 4.28, 19.49], [1.27, 0.68, 20.56], [1.33, 6.16, 18.96]], "largest_force_eV_per_A": 0.032}, "notes_on_the_results": {"warnings": ["Ba₃SnO has few states at its Fermi level, which its faces, strain or doping can therefore move, and it's calculated without spin–orbit coupling. On this k-mesh its slab shows a gap of 0.11 eV, within which that level is unsure, and the standard errors allow half of it.", "In the joined cell, through much of the slab of Ba₃SnO, some distances between neighbours have changed by about 0.4 Å beyond any strain, so it may no longer have the structure that is named."]}, "run_times": ["structure search with the learned potential PET-MAD and D3 (51 atoms): 112 s on 16 vCPUs (AMD EPYC).", "r²SCAN+rVV10 relaxation of a slab in our DFT code, 2 runs (15 to 51 atoms): 87 to 633 s each on 16 vCPUs (Intel Xeon).", "r²SCAN+rVV10 single point of a slab in our DFT code (51 atoms): 607 s on 60 vCPUs (Intel Xeon).", "r²SCAN+rVV10 relaxation of a slab in our DFT code (36 atoms): 23 s on 16 vCPUs (AMD EPYC).", "r²SCAN+rVV10 single point of a slab in our DFT code (36 atoms): 93 s on 16 vCPUs (Intel Xeon).", "r²SCAN+rVV10 single point of a slab in our DFT code (15 atoms): 162 s on 16 vCPUs (Intel Xeon)."]}